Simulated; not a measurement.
{"material": "amorphous Hf₀.₈Zr₀.₂O₂ on 4H-SiC", "family": "amorphous insulators on GaN and silicon carbide", "design": {"channel": "4H-SiC", "host": "Hf", "guest": "Zr", "share": 0.2, "nitrogen": 0}, "what": "one cell of amorphous Hf₀.₈Zr₀.₂O₂", "formula": "Hf28Zr7O70", "method": "Quenched from the melt with the learned potential PET-MAD, which also gave the vibrations, and relaxed with its cell in r²SCAN (our DFT code). The gap with vibrations is from one snapshot, so its difference from the gap at rest is noisy. A gap is at Γ. It passes over one filled level for every 20 anions, and up to as many empty ones that are spread over fewer than ten atoms. The optical permittivity is from r²SCAN in VASP.", "check_against_measurements": {"summary": "Barriers for holes were compared with 18 photoemission values from three groups, mostly of simple oxides on GaN. A change of insulator within one group's values was 0.63 eV off, against 1.03 eV for predicting no change, but among the metal oxides alone it was hardly better than predicting no change. Barriers for electrons failed the same check (1.6 eV off, no better than no change), and oxynitrides, the interface's own dipole and the other properties are unchecked.", "properties": {"barrier for holes": {"bar": "missed, with an error in a change of 0.63 eV, where 0.5 was allowed and predicting no change gives 1.03", "least_change_taken_as_resolved": "0.65 eV"}}, "failed": {"barrier for electrons": "an error in a change of 1.63 eV, against a bar of 0.50 and 1.60 for predicting no change"}}, "known_limit": "Against 12 measured cases on GaN and SiC, ten of this method's conduction edges were within about 0.8 eV, as often high as low. MgO's was about 3 eV too low, and that of an oxide of Al and Ti 1.5 eV too high. So a change in the barrier for electrons between insulators was no better than predicting none.", "caveats": ["By our own rule, a cell is partly crystallised if its cations' strongest Bragg peak is over half a perfect crystal's. Glassy ones have 0.15 to 0.4 of it, and some lie between.", "The hybrid's gaps of these glasses can miss those of real films by about 2 eV either way. Silica's is 9.9 eV against a measured 8.9 (Afanas'ev and Stesmans, 2000), and MgO's barriers on GaN are 2.3 eV for holes and 0.1 for electrons, against a measured 1.2 and 2.8 (Supardan and colleagues, 2019)."], "quench_ps": 13.8, "partly_crystallised": false, "density_g_cm3": 8.526, "optical_permittivity_zz": 4.435, "gap_ev": {"r2scan": 4.394, "hse06": 5.502, "dielectric_dependent_pbe0": 6.032, "dielectric_dependent_pbe0_with_vibrations": 5.841}, "cations": {"Hf": {"anions_around": 6.464, "median_bond_angstrom": 2.105}, "Zr": {"anions_around": 7.0, "median_bond_angstrom": 2.165}}, "largest_force_left_ev_angstrom": 0.024, "structure_from_learned_potential": {"lattice_angstrom": [[10.994, 0.0, 0.0], [0.0, 10.994, 0.0], [0.0, 0.0, 10.994]], "sites_fractional": [["O", 0.8413, 0.8975, 0.283], ["O", 0.3085, 0.1888, 0.0764], ["O", 0.1041, 0.3486, 0.1166], ["O", 0.6315, 0.7828, 0.77], ["O", 0.9063, 0.5541, 0.1436], ["O", 0.0487, 0.8588, 0.5109], ["O", 0.9709, 0.1574, 0.1286], ["Zr", 0.3589, 0.4422, 0.4177], ["Hf", 0.4154, 0.8816, 0.4613], ["O", 0.365, 0.5172, 0.5993], ["Hf", 0.4634, 0.3806, 0.6768], ["O", 0.2995, 0.0783, 0.2694], ["O", 0.0679, 0.6946, 0.8335], ["Zr", 0.2552, 0.6362, 0.6866], ["Zr", 0.6523, 0.1682, 0.4499], ["O", 0.0476, 0.3837, 0.5984], ["Hf", 0.9073, 0.0651, 0.7932], ["O", 0.1493, 0.2583, 0.3462], ["O", 0.9917, 0.8098, 0.0379], ["O", 0.974, 0.2476, 0.7771], ["Hf", 0.7902, 0.4389, 0.233], ["Hf", 0.3153, 0.145, 0.9007], ["Hf", 0.1499, 0.1655, 0.1878], ["O", 0.7969, 0.6972, 0.9249], ["O", 0.3213, 0.7367, 0.5285], ["O", 0.3175, 0.3068, 0.553], ["Hf", 0.6622, 0.9344, 0.2494], ["O", 0.8264, 0.8316, 0.5895], ["O", 0.6337, 0.1196, 0.2678], ["O", 0.8608, 0.6007, 0.6949], ["Hf", 0.4122, 0.6447, 0.9932], ["O", 0.6291, 0.4953, 0.1484], ["O", 0.573, 0.5637, 0.9229], ["O", 0.2874, 0.8327, 0.3152], ["Zr", 0.3188, 0.8885, 0.1434], ["O", 0.4286, 0.6862, 0.1687], ["Hf", 0.6735, 0.4636, 0.4884], ["O", 0.765, 0.4443, 0.8474], ["O", 0.7446, 0.9706, 0.8196], ["Hf", 0.1257, 0.8726, 0.9178], ["O", 0.7998, 0.3445, 0.0731], ["O", 0.0054, 0.0345, 0.9399], ["O", 0.7038, 0.9804, 0.4565], ["Zr", 0.9514, 0.9677, 0.142], ["Hf", 0.9628, 0.6326, 0.9857], ["Hf", 0.6398, 0.3961, 0.9866], ["Hf", 0.2993, 0.1567, 0.4373], ["O", 0.1003, 0.6455, 0.5796], ["O", 0.0457, 0.6829, 0.2945], ["O", 0.6658, 0.7709, 0.144], ["Zr", 0.1621, 0.733, 0.414], ["O", 0.5107, 0.5344, 0.3926], ["Hf", 0.9045, 0.4188, 0.7221], ["Hf", 0.6329, 0.1503, 0.8306], ["O", 0.7614, 0.97, 0.0767], ["O", 0.8525, 0.1605, 0.4297], ["O", 0.2962, 0.9647, 0.93], ["O", 0.9527, 0.4052, 0.3313], ["O", 0.8121, 0.3729, 0.5741], ["O", 0.4799, 0.0543, 0.8391], ["O", 0.2002, 0.4709, 0.774], ["O", 0.798, 0.1841, 0.9011], ["Hf", 0.9026, 0.9766, 0.4407], ["Hf", 0.1864, 0.4382, 0.9602], ["O", 0.1265, 0.5781, 0.0667], ["O", 0.0112, 0.9013, 0.7612], ["O", 0.5049, 0.8226, 0.9624], ["O", 0.1562, 0.2638, 0.9071], ["O", 0.3561, 0.4747, 0.9982], ["O", 0.474, 0.0791, 0.4482], ["Hf", 0.5824, 0.6492, 0.2573], ["Zr", 0.9514, 0.2708, 0.9824], ["O", 0.5776, 0.3194, 0.8128], ["O", 0.2701, 0.9871, 0.5101], ["O", 0.5529, 0.237, 0.0362], ["O", 0.738, 0.5758, 0.3554], ["O", 0.6014, 0.5233, 0.6508], ["O", 0.1507, 0.9718, 0.1117], ["Hf", 0.4671, 0.1653, 0.1866], ["O", 0.1337, 0.1685, 0.5506], ["O", 0.6978, 0.3345, 0.3565], ["Hf", 0.0734, 0.5142, 0.2321], ["O", 0.4916, 0.8971, 0.6297], ["Hf", 0.6777, 0.9202, 0.6442], ["O", 0.556, 0.3174, 0.5368], ["O", 0.2201, 0.5373, 0.3532], ["O", 0.0292, 0.0282, 0.3115], ["O", 0.4839, 0.979, 0.158], ["O", 0.6693, 0.1129, 0.6537], ["Hf", 0.9932, 0.2758, 0.4575], ["Hf", 0.6889, 0.8386, 0.969], ["Hf", 0.1712, 0.2849, 0.7048], ["Hf", 0.1331, 0.9901, 0.6291], ["O", 0.5555, 0.8138, 0.3552], ["Hf", 0.6881, 0.6082, 0.7866], ["O", 0.3505, 0.2776, 0.7776], ["O", 0.4032, 0.2897, 0.3175], ["O", 0.9899, 0.4522, 0.9099], ["O", 0.2361, 0.8505, 0.7349], ["O", 0.1959, 0.0994, 0.7607], ["Hf", 0.4145, 0.871, 0.8046], ["O", 0.2616, 0.7644, 0.0131], ["Hf", 0.9728, 0.744, 0.6652], ["O", 0.3848, 0.6841, 0.8079], ["O", 0.9492, 0.054, 0.6136]]}, "structure_after_r2scan": {"lattice_angstrom": [[10.856, 0.273, 0.231], [0.273, 11.096, 0.022], [0.231, 0.022, 10.935]], "sites_fractional": [["O", 0.8476, 0.9019, 0.283], ["O", 0.3099, 0.1823, 0.0687], ["O", 0.107, 0.3455, 0.1172], ["O", 0.6211, 0.7946, 0.7811], ["O", 0.9078, 0.5535, 0.1399], ["O", 0.0501, 0.8585, 0.5079], ["O", 0.9723, 0.1592, 0.123], ["Zr", 0.3638, 0.4407, 0.4181], ["Hf", 0.4115, 0.8785, 0.4616], ["O", 0.3645, 0.5234, 0.5892], ["Hf", 0.4406, 0.3865, 0.6917], ["O", 0.3045, 0.0806, 0.2686], ["O", 0.081, 0.686, 0.8261], ["Zr", 0.2544, 0.6417, 0.6888], ["Zr", 0.6423, 0.1754, 0.4517], ["O", 0.0542, 0.3893, 0.605], ["Hf", 0.902, 0.064, 0.7971], ["O", 0.143, 0.2564, 0.3476], ["O", 0.9951, 0.8055, 0.0363], ["O", 0.9716, 0.2466, 0.7763], ["Hf", 0.7913, 0.4377, 0.233], ["Hf", 0.31, 0.1278, 0.8953], ["Hf", 0.1474, 0.1619, 0.1911], ["O", 0.7997, 0.7066, 0.9197], ["O", 0.3208, 0.74, 0.5279], ["O", 0.305, 0.3114, 0.5522], ["Hf", 0.6666, 0.9369, 0.2516], ["O", 0.8203, 0.8336, 0.5933], ["O", 0.6322, 0.1213, 0.2678], ["O", 0.8617, 0.6035, 0.6964], ["Hf", 0.4044, 0.6367, 0.9992], ["O", 0.629, 0.4979, 0.1511], ["O", 0.5762, 0.5725, 0.9323], ["O", 0.2888, 0.835, 0.3132], ["Zr", 0.3304, 0.8822, 0.1354], ["O", 0.4273, 0.6884, 0.171], ["Hf", 0.6656, 0.469, 0.4918], ["O", 0.7636, 0.4497, 0.8503], ["O", 0.7405, 0.9776, 0.8209], ["Hf", 0.1284, 0.8673, 0.9139], ["O", 0.8011, 0.3473, 0.0709], ["O", 0.0022, 0.0283, 0.9403], ["O", 0.7049, 0.9889, 0.4588], ["Zr", 0.9558, 0.9692, 0.1376], ["Hf", 0.9659, 0.633, 0.9819], ["Hf", 0.6374, 0.4003, 0.9873], ["Hf", 0.2964, 0.1608, 0.4372], ["O", 0.1043, 0.6454, 0.5765], ["O", 0.044, 0.683, 0.2945], ["O", 0.671, 0.7719, 0.1449], ["Zr", 0.1666, 0.7271, 0.4062], ["O", 0.5095, 0.5387, 0.3903], ["Hf", 0.9045, 0.4231, 0.7225], ["Hf", 0.6213, 0.1589, 0.8405], ["O", 0.7621, 0.9688, 0.0765], ["O", 0.8523, 0.1665, 0.4345], ["O", 0.2969, 0.9529, 0.9264], ["O", 0.9522, 0.4098, 0.3327], ["O", 0.8195, 0.3797, 0.5698], ["O", 0.4889, 0.0388, 0.8482], ["O", 0.2447, 0.4536, 0.7761], ["O", 0.7904, 0.1899, 0.8993], ["Hf", 0.9038, 0.9836, 0.4386], ["Hf", 0.1978, 0.4256, 0.9641], ["O", 0.133, 0.5715, 0.0611], ["O", 0.0076, 0.8944, 0.7617], ["O", 0.4917, 0.8151, 0.9765], ["O", 0.1577, 0.2587, 0.9027], ["O", 0.3681, 0.4617, 0.0053], ["O", 0.4726, 0.0858, 0.4555], ["Hf", 0.5846, 0.6529, 0.2575], ["Zr", 0.9522, 0.2706, 0.9771], ["O", 0.5685, 0.3338, 0.8163], ["O", 0.2673, 0.9918, 0.5048], ["O", 0.5596, 0.2331, 0.0293], ["O", 0.7366, 0.5758, 0.3552], ["O", 0.6003, 0.5363, 0.6557], ["O", 0.1545, 0.9695, 0.111], ["Hf", 0.4681, 0.1621, 0.1809], ["O", 0.1247, 0.1676, 0.5548], ["O", 0.6978, 0.3374, 0.3593], ["Hf", 0.0736, 0.5154, 0.2316], ["O", 0.4912, 0.8944, 0.6259], ["Hf", 0.6711, 0.9351, 0.6455], ["O", 0.5438, 0.3326, 0.5411], ["O", 0.2241, 0.5356, 0.3454], ["O", 0.0304, 0.0325, 0.3073], ["O", 0.4941, 0.9781, 0.1533], ["O", 0.6571, 0.1237, 0.6553], ["Hf", 0.9831, 0.2846, 0.4655], ["Hf", 0.6811, 0.8444, 0.9735], ["Hf", 0.1708, 0.2748, 0.7023], ["Hf", 0.1298, 0.9856, 0.6276], ["O", 0.5605, 0.8164, 0.3568], ["Hf", 0.6843, 0.6165, 0.7879], ["O", 0.3613, 0.2392, 0.76], ["O", 0.4064, 0.2874, 0.3147], ["O", 0.0006, 0.4525, 0.9007], ["O", 0.2401, 0.8458, 0.7335], ["O", 0.1857, 0.0875, 0.7619], ["Hf", 0.423, 0.8582, 0.805], ["O", 0.2559, 0.76, 0.0172], ["Hf", 0.9689, 0.746, 0.6622], ["O", 0.3878, 0.6751, 0.8105], ["O", 0.9426, 0.0506, 0.6161]]}, "run_times": ["r²SCAN and HSE06 on the channel's crystal in our DFT code (8 atoms): 8 s on 16 vCPUs (Intel Xeon).", "melt, quench and vibrations of the glass with PET-MAD, 6 runs (105 atoms): 1,433 to 2,146 s each on 4 vCPUs (AMD EPYC).", "r²SCAN relaxation of the glass in our DFT code, 6 runs (105 atoms): 159 to 619 s each on 16 vCPUs (AMD EPYC, Intel Xeon).", "levels of the glass in our DFT code, once with HSE06 and twice with dielectric-dependent PBE0, 6 runs (105 atoms): 418 to 557 s each on 16 vCPUs (AMD EPYC).", "melt and quench of the insulator on the channel with PET-MAD, 10 runs (270 atoms): 1,040 to 2,399 s each on 16 vCPUs (AMD EPYC, Intel Xeon).", "r²SCAN relaxation of the stack in our DFT code, 10 runs (366 atoms): 287 to 881 s each on 16 vCPUs (AMD EPYC, Intel Xeon)."]}